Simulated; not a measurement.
{"formula": "AgCuF5", "space_group": "P-1", "property": "Bader charges", "method": {"name": "r²SCAN+U (U = 3 eV on Cu), with Bader's analysis of the density", "program": "our DFT code", "known_error": "In our tests on over 100 crystals, our DFT code's and VASP's mean charges of an element differed by 0.01 e in the median, and by about 0.3 e at most, in perchlorates, where our DFT code's match a calculation with all the electrons."}, "notes": ["Sites are numbered by element in the order of the structure's list, and are given only where an element's atoms differ by 0.05 e or more.", "A Bader charge is not an oxidation state: in a salt it's usually smaller, and in an alloy it also counts how the atoms share the space.", "Our own script averages the atoms' charges, and gives any maximum of the density on a bond between two like atoms of a non-metal or metalloid to those atoms.", "The remaining notes are on the crystal's structure and ground state.", "In our tests on five chlorides and bromides, the gap in r²SCAN with a U was up to 1.5 eV too narrow. We have tested no fluoride, whose gap may be several eV too narrow.", "r²SCAN+U can choose the wrong magnetic order, or give one to a crystal that really has none.", "Where Cu is beyond divalent, the gap and the moments can be false: r²SCAN with a U gave both to LaCuO₃, whose films are paramagnetic metals (Wang et al., arXiv:2504.07369, 2025)."], "structure": {"cell": {"a": 3.74, "b": 5.386, "c": 5.17, "alpha": 95.44, "beta": 106.21, "gamma": 104.99}, "sites": [["Ag", "1a", 0, 0, 0], ["Cu", "1g", 0, 0.5, 0.5], ["F", "1h", 0.5, 0.5, 0.5], ["F", "2i", 0.0568, 0.2998, 0.8235], ["F", "2i", 0.2362, 0.84, 0.7571]], "relaxed_in": "r²SCAN+U (U = 3 eV on Cu)", "starting_structure": "a calculated one, made by putting other elements into a structure from the Materials Project or the Crystallography Open Database and relaxing it with the learned potential PET-OMat"}, "values": {"mean_charges_e": {"Ag": 1.52, "Cu": 1.56, "F": -0.62}, "charges_of_unlike_sites_e": {"F1": -0.7, "F2": -0.58, "F3": -0.61}, "mean_basin_volumes_Å3": {"Ag": 14.4, "Cu": 8.2, "F": 14.4}}, "ground_state": {"method": "r²SCAN+U", "program": "our DFT code", "energy_above_hull_meV_per_atom": 1, "magnetic_order": "antiferromagnetic"}, "run_times": {"this_property": ["Our DFT code, r²SCAN+U single point with Bader charges (14 atoms, 245 k-points, spin-polarised): 57 s on 16 vCPUs (Intel Xeon)."]}}